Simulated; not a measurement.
{"formula": "NbNi12Al3", "space_group": "P4/mmm", "property": "plasma frequency and Fermi velocity", "method": {"name": "r²SCAN", "program": "The DFT code and BoltzTraP2 26.3.1", "known_error": "In our tests on 28 metals, its plasma frequencies missed the measured ones by 13% in the median and were mostly too high, most of all in the magnets Fe and FeSn, at 1.7 and 2.6 times the measured."}, "notes": ["BoltzTraP2 interpolated the bands from 300 irreducible k-points. The sums over the Fermi surface are at 300 K, without spin–orbit coupling. The plasma frequency is Drude's, unscreened. All electrons are taken to have one mean free path λ, which isn't calculated. Correlations that make electrons heavier are left out.", "These are the figures of the magnetic order that is given, and can change much with that order."], "caution": "The crystal's structure or ground state is in some doubt; see the notes after the results.", "structure": {"cell": {"a": 3.567, "c": 14.105}, "sites": [["Nb", "1a", 0, 0, 0], ["Ni", "1c", 0.5, 0.5, 0], ["Ni", "1d", 0.5, 0.5, 0.5], ["Ni", "2h", 0.5, 0.5, 0.2533], ["Ni", "4i", 0, 0.5, 0.1294], ["Ni", "4i", 0, 0.5, 0.3771], ["Al", "1b", 0, 0, 0.5], ["Al", "2g", 0, 0, 0.2557]], "relaxed_in": "r²SCAN", "starting_structure": "a calculated one, made by putting other elements into a structure from the Materials Project or the Crystallography Open Database and relaxing it with the learned potential PET-OMat"}, "values": {"plasma_frequency_eV": 2.31, "rms_fermi_velocity_1e5_m_per_s": 2.17, "resistivity_times_mean_free_path_1e-16_ohm_m2": 24.5, "lowest_plasma_frequency_eV": 1.61, "highest_plasma_frequency_eV": 2.59, "resistivity_times_mean_free_path_along_best_axis_1e-16_ohm_m2": 19.4, "resistivity_times_mean_free_path_along_worst_axis_1e-16_ohm_m2": 51.0, "spin_polarisation_of_current_percent": 9}, "ground_state": {"method": "r²SCAN", "program": "dft", "energy_above_hull_meV_per_atom": 1, "magnetic_order": "ferromagnetic", "kind_of_order_is_decided_in_this_method": false}, "notes_on_the_results": {"notes": ["The plasma frequency is 2.59 eV in the ab plane and 1.61 along c, with a root mean square of 2.31.", "The resistivity times λ is 19.4 × 10⁻¹⁶ Ω m² in the ab plane and 51.0 along c, with a harmonic mean of 24.5.", "The mean plasma frequency is 1.71 eV for the majority spin and 1.56 eV for the minority spin, which add in squares. In these sums the two spins have 0.08 and 0.40 states per eV and atom, with root-mean-square velocities of 3.83 and 1.61 × 10⁵ m/s. With one relaxation time, the current's spin polarisation is 9%, in favour of the majority spin.", "The remaining notes are on the crystal's structure and ground state.", "The magnetic order is undecided, since the lowest states are too close to rank with confidence. DFT often gives a metal weak moments that the real one lacks, so this one's may not be real."]}, "run_times": {"this_property": ["r²SCAN single point with band energies, 7 runs (16 atoms, 1,352 k-points, spin-polarised): from 48 s (bands at 56 k-points) to 74 s (bands at 300 k-points) on 16 vCPUs (AMD EPYC), summing to 6.5 min.", "BoltzTraP2, band interpolation and Boltzmann transport, 3 runs (16 atoms): from 5 s (30 bands, 56 irreducible k-points) to 9 s (31 bands, 300 irreducible k-points) on 4 vCPUs (AMD EPYC), summing to 19 s.", "Together these used 1.7 vCPU-hours."]}}